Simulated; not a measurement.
{"formula": "La2RhSn4", "space_group": "Amm2", "property": "orbital make-up of the electronic states", "method": {"name": "r²SCAN, with Löwdin's projections of the states", "program": "our DFT code", "known_error": "In our tests on 61 crystals, our DFT code and VASP agreed within 0.05 eV on a centre and 1 point on a share nine times in ten, but another choice of orbitals often changes a share by 10 to 60% of itself, and typically moves a centre by 0.1 eV, or by 0.3 for an early metal's d and 0.7 for a metal's p."}, "notes": ["Our DFT code projects the states on free atoms' orbitals, made orthogonal by Löwdin's method, and our own script averages over energy, so counts and shares are approximate.", "A shell's centre is the mean energy of the middle 80% of its filled states, over all its element's atoms, and its marks are the means around their 10% and 90% points. Its count includes its share of the bonds, so a formally empty shell has one too.", "Energies are from the Fermi level, and states are counted down to −12 eV, or −17 for La 5d, Sn 5s and Sn 5p. A shell may have gaps between its marks, so its centre is a mean and needn't be a level. Weight in a distant band can pull a mark far out, and the centre too.", "Densities of states are of both spins, and are converged to about 5%, except beside narrow peaks and in dips. Those at the Fermi level are averaged over about 0.1 eV, so beside a steep edge they take in its tail.", "The rest of the states lies in shells that aren't named, such as most elements' outer s, or in no orbital, as between the atoms. Most metals' empty p shells aren't projected on, so their neighbours' counts and shares take in part of that weight.", "The d shell of La is wide enough to take in part of the neighbours' states, so its weight in the filled states and at the Fermi level can be too high.", "The f shell of La is empty in the free atom, so its count is mixed in from other states, and its weight in the filled states and at the Fermi level depends much on the projection.", "These states are calculated without spin–orbit coupling, which would split Sn 5p."], "structure": {"cell": {"a": 4.579, "b": 4.625, "c": 17.911}, "sites": [["La", "2a", 0, 0, 0], ["La", "2b", 0.5, 0, 0.2133], ["Rh", "2a", 0, 0, 0.7951], ["Sn", "2a", 0, 0, 0.366], ["Sn", "2a", 0, 0, 0.6513], ["Sn", "2b", 0.5, 0, 0.5475], ["Sn", "2b", 0.5, 0, 0.8655]], "relaxed_in": "r²SCAN", "starting_structure": "a calculated one, made by putting other elements into a structure from the Materials Project or the Crystallography Open Database and relaxing it with the learned potential PET-OMat"}, "values": {"filled_shells": {"La 5d": {"electrons_per_atom": 2.2, "centre_eV": -2.03, "lower_mark_eV": -6.8, "upper_mark_eV": -0.4}, "La 4f": {"electrons_per_atom": 0.1, "centre_eV": -1.34, "lower_mark_eV": -4.6, "upper_mark_eV": -0.2}, "Rh 4d": {"electrons_per_atom": 8.5, "centre_eV": -2.5, "lower_mark_eV": -4.1, "upper_mark_eV": -0.9}, "Sn 5s": {"electrons_per_atom": 1.4, "centre_eV": -7.31, "lower_mark_eV": -9.0, "upper_mark_eV": -3.7}, "Sn 5p": {"electrons_per_atom": 2.6, "centre_eV": -2.34, "lower_mark_eV": -5.8, "upper_mark_eV": -0.6}}, "states_at_the_fermi_level_per_eV_per_atom": 0.53, "mean_states_per_eV_per_atom_in_ranges_from_the_fermi_level": {"−1.5 to 0 eV": 0.73, "−0.3 to 0 eV": 0.54, "0 to 0.3 eV": 0.5, "0 to 1.5 eV": 0.46}, "shares_at_the_fermi_level_percent": {"Sn 5p": 39, "La 5d": 32, "Rh 4d": 15, "La 4f": 5, "Sn 5s": 5, "the rest": 3}, "states_at_the_fermi_level_per_eV_per_atom_of_its_element": {"La 5d": 0.59, "La 4f": 0.098, "Rh 4d": 0.57, "Sn 5s": 0.044, "Sn 5p": 0.36}}, "ground_state": {"method": "r²SCAN", "program": "our DFT code", "energy_above_hull_meV_per_atom": 29, "magnetic_order": "none"}, "notes_on_the_results": {"notes": ["Within 1.5 eV of the Fermi level the density of states, per eV and atom and averaged over about 0.1 eV, is highest (1.00) at −0.80 eV. Within 1.5 eV of the Fermi level it is lowest (0.31) at +0.85 eV.", "The remaining notes are on the crystal's structure and ground state.", "The crystal lies 29 meV per atom above another structure of this formula, one built by analogy in space group Pnma."]}, "run_times": {"this_property": ["Our DFT code, r²SCAN single point with density of states (7 atoms, 8×8×8 k-mesh, 3,150-point k-mesh for the density of states): 72 s on 16 vCPUs (AMD EPYC)."]}}